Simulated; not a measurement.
{"formula": "Hf3Tc2In", "space_group": "P4/mmm", "property": "Bader charges", "method": {"name": "r²SCAN, with Bader's analysis of the density", "program": "our DFT code", "known_error": "In our tests on over 100 crystals, our DFT code's and VASP's mean charges of an element differed by 0.01 e in the median, and by about 0.3 e at most, in perchlorates, where our DFT code's match a calculation with all the electrons."}, "notes": ["Sites are numbered by element in the order of the structure's list, and are given only where an element's atoms differ by 0.05 e or more.", "A Bader charge is not an oxidation state: in a salt it's usually smaller, and in an alloy it also counts how the atoms share the space.", "Our own script averages the atoms' charges, and gives any maximum of the density on a bond between two like atoms of a non-metal or metalloid to those atoms.", "Electrons between the atoms, as in an electride, count as an atom's unless the density has a maximum there.", "The values leave out spin–orbit coupling."], "values": {"mean_charges_e": {"Hf": 1.32, "Tc": -1.53, "In": -0.89}, "charges_of_unlike_sites_e": {"Hf1": 1.45, "Hf2": 1.25}, "mean_basin_volumes_Å3": {"Hf": 14.6, "Tc": 22.1, "In": 24.6}}, "structure": {"cell": {"a": 3.334, "c": 10.122}, "sites": [["Hf", "1a", 0, 0, 0], ["Hf", "2g", 0, 0, 0.3064], ["Tc", "2h", 0.5, 0.5, 0.1646], ["In", "1d", 0.5, 0.5, 0.5]], "relaxed_in": "r²SCAN", "starting_structure": "a calculated one from the Open Quantum Materials Database"}, "ground_state": {"method": "r²SCAN", "program": "our DFT code", "energy_above_hull_meV_per_atom": 0, "magnetic_order": "none"}, "run_times": {"this_property": ["Our DFT code, r²SCAN single point with Bader charges (6 atoms, 768 k-points): 16 s on 4 vCPUs (AMD EPYC)."]}}